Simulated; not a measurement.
{"formula": "WMoTeSeS2", "space_group": "P3m1", "property": "band gap", "method": {"name": "HSE06, without phonons or spin–orbit coupling, but for the values that name the coupling", "program": "dft", "known_error": "In our tests HSE06 closed several narrow gaps, of up to 0.3 eV, and an optical one of 0.75 eV. A zero can also be false where the real crystal has a lower symmetry."}, "notes": ["The calculation keeps the crystal's symmetry, so it could miss a gap that needs orbitals or charges to order, or atoms to pair."], "caution": "The crystal's structure or ground state is in some doubt; see the notes after the results.", "values": {"band_gap_eV": 0.0, "band_gap_with_spin_orbit_eV": 0.0}, "structure": {"cell": {"a": 3.288, "c": 26.155}, "sites": [["W", "1a", 0, 0, 0], ["W", "1b", "1/3", "2/3", 0.2579], ["Mo", "1a", 0, 0, 0.5145], ["Mo", "1b", "1/3", "2/3", 0.7569], ["Te", "1a", 0, 0, 0.1851], ["Te", "1a", 0, 0, 0.3308], ["Se", "1a", 0, 0, 0.6933], ["Se", "1a", 0, 0, 0.8204], ["S", "1b", "1/3", "2/3", 0.0583], ["S", "1b", "1/3", "2/3", 0.4564], ["S", "1b", "1/3", "2/3", 0.5726], ["S", "1b", "1/3", "2/3", 0.9417]], "relaxed_in": "r²SCAN+rVV10", "starting_structure": "a calculated one from the Alexandria database"}, "ground_state": {"method": "r²SCAN+rVV10", "program": "dft", "energy_above_hull_meV_per_atom": 94, "band_gap_eV": 0.0, "band_gap_with_spin_orbit_eV": 0.0, "magnetic_order": "none"}, "notes_on_the_results": {"notes": ["The valence and conduction bands overlap, by at least 0.07 eV.", "When HSE06 is made self-consistent with spin–orbit coupling, any gap is still under 0.05 eV.", "The remaining notes are on the crystal's structure and ground state.", "The crystal's relaxation moved far from the starting structure.", "Another structure of this formula, one from the Materials Project in space group P3m1 too but with its atoms arranged differently, lies 35 meV per atom below the crystal.", "The ground state's bands, in r²SCAN+rVV10, touch or overlap only slightly, and that functional can close a real gap.", "Spin–orbit coupling takes the ground state's density of states at the Fermi level from 0.06 to 0.08 per eV per atom."]}, "run_times": {"this_property": ["HSE06 single point with band energies (12 atoms, 64 k-points, bands at 5 k-points): 33 s on 16 vCPUs (AMD EPYC).", "HSE06 single point (12 atoms, 64 k-points): 29 s on 16 vCPUs (AMD EPYC).", "HSE06+SOC single point with band energies (12 atoms, 64 k-points, bands at 2 k-points): 4.8 min on 32 vCPUs (AMD EPYC).", "Together these used 2.9 vCPU-hours."]}}